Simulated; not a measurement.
{"formula": "Gd2RhGa4Ge2", "space_group": "I4/mmm", "property": "Bader charges", "method": {"name": "r²SCAN, with Bader's analysis of the density", "program": "our DFT code", "known_error": "In our tests on over 100 crystals, our DFT code's and VASP's mean charges of an element differed by 0.01 e in the median, and by about 0.3 e at most, in perchlorates, where our DFT code's match a calculation with all the electrons."}, "notes": ["A Bader charge is not an oxidation state: in a salt it's usually smaller, and in an alloy it also counts how the atoms share the space.", "Our own script averages the atoms' charges, and gives any maximum of the density on a bond between two like atoms of a non-metal or metalloid to those atoms.", "Electrons between the atoms, as in an electride, count as an atom's unless the density has a maximum there.", "The remaining notes are on the crystal's structure and ground state.", "r²SCAN can choose the wrong magnetic order in a metal."], "values": {"mean_charges_e": {"Gd": 1.43, "Rh": -1.1, "Ga": 0.18, "Ge": -1.25}, "mean_basin_volumes_Å3": {"Gd": 18.6, "Rh": 19.4, "Ga": 16.1, "Ge": 27.4}}, "structure": {"cell": {"a": 4.248, "c": 19.487}, "sites": [["Gd", "4e", 0, 0, 0.1799], ["Rh", "2a", 0, 0, 0], ["Ga", "8g", 0, 0.5, 0.0687], ["Ge", "4e", 0, 0, 0.333]], "relaxed_in": "r²SCAN", "starting_structure": "a calculated one, made by putting other elements into a structure from the Materials Project or the Crystallography Open Database and relaxing it with the learned potential PET-OMat"}, "ground_state": {"method": "r²SCAN", "program": "our DFT code", "energy_above_hull_meV_per_atom": 6, "magnetic_order": "antiferromagnetic"}, "run_times": {"this_property": ["Our DFT code, r²SCAN single point with Bader charges (18 atoms, 288 k-points, spin-polarised): 3.2 min on 16 vCPUs (Intel Xeon)."]}}